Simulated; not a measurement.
{"formula": "Ba4LuSbO8", "space_group": "Cmmm", "property": "electric field gradients and quadrupole couplings", "method": {"name": "r²SCAN", "program": "dft", "known_error": "In our tests on 74 crystals, 83 quadrupole couplings of various elements lay typically 10% from the measured ones, and within 25% four times in five, though small ones can be far off."}, "notes": ["The gradients are for atoms at rest. Vzz is the tensor's principal value of largest size. A coupling is the size of eQVzz/h, for the isotope's tabulated quadrupole moment Q (Stone, IAEA, INDC(NDS)-0833, 2021). A site's number counts its element's sites in the structure's order.", "Spin–orbit coupling is left out, which can move the gradients at and beside Lu and Sb. In our tests it moved some heavy elements' by next to nothing, and Bi's in Bi₂Se₃ by over half.", "The remaining notes are on the crystal's structure and ground state.", "The gap in r²SCAN is typically 20 to 30% too narrow, by our tests."], "caution": "Some of these results are doubtful; see the notes after them.", "structure": {"cell": {"a": 5.889, "b": 13.503, "c": 5.909}, "sites": [["Ba", "4i", 0, 0.3524, 0], ["Ba", "4j", 0, 0.1477, 0.5], ["Lu", "2a", 0, 0, 0], ["Sb", "2c", 0.5, 0, 0.5], ["O", "4i", 0, 0.1636, 0], ["O", "4j", 0, 0.3498, 0.5], ["O", "8o", 0.2596, 0, 0.2646]], "relaxed_in": "r²SCAN", "starting_structure": "a guess, made by putting other elements into another crystal's structure, and relaxing or resizing it with learned potentials"}, "values": {"sites": {"Ba1": {"Vzz_1e21_V_per_m2": -9.39, "asymmetry": 0.29, "isotope": "137Ba", "quadrupole_coupling_size_MHz": 53.6, "highest_NQR_line_MHz": 27.2}, "Ba2": {"Vzz_1e21_V_per_m2": 2.15, "asymmetry": 0.97, "isotope": "137Ba", "quadrupole_coupling_size_MHz": 12.3, "highest_NQR_line_MHz": 7.03}, "Lu": {"Vzz_1e21_V_per_m2": -15.3, "asymmetry": 0.18, "isotope": "175Lu", "quadrupole_coupling_size_MHz": 1288, "highest_NQR_line_MHz": 275}, "Sb": {"Vzz_1e21_V_per_m2": 0.72, "asymmetry": 0.87, "Vzz_axis": "along c", "isotope": "121Sb", "quadrupole_coupling_size_MHz": 9.51, "highest_NQR_line_MHz": 2.57}, "O1": {"Vzz_1e21_V_per_m2": -3.06, "asymmetry": 0.19, "isotope": "17O", "quadrupole_coupling_size_MHz": 1.89, "highest_NQR_line_MHz": 0.564}, "O2": {"Vzz_1e21_V_per_m2": 7.38, "asymmetry": 0.05, "isotope": "17O", "quadrupole_coupling_size_MHz": 4.57, "highest_NQR_line_MHz": 1.37}, "O3": {"Vzz_1e21_V_per_m2": 6.89, "asymmetry": 0.07, "isotope": "17O", "quadrupole_coupling_size_MHz": 4.26, "highest_NQR_line_MHz": 1.28}}}, "ground_state": {"method": "r²SCAN", "program": "dft", "energy_above_hull_meV_per_atom": 0, "magnetic_order": "none"}, "notes_on_the_results": {"notes": ["By Löwdin's projections, Sb's p orbital along the axis of Vzz holds 0.60 electrons, and the two across it 0.61 each on average. These counts move charge from anions to cations, so they compare only between sites with like neighbours, and to about 0.03 electron. In our tests an imbalance of under 0.2 electron followed the gradient poorly.", "Where the asymmetry is near 1, Vzz's sign and axis say little."]}, "run_times": {"this_property": ["r²SCAN single point with electric field gradients (14 atoms, 200 k-points): 15 s on 4 vCPUs (AMD EPYC).", "r²SCAN single point (14 atoms, 200 k-points): 25 s on 4 vCPUs (AMD EPYC).", "Together these used 2.7 vCPU-minutes."]}}